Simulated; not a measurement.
{"formula": "CeHf3O8", "space_group": "P1", "property": "effective masses", "method": {"name": "r²SCAN without spin–orbit coupling or phonons, as the bare bands' conductivity masses, averaged over each edge's carriers at 300 K", "program": "The DFT code and BoltzTraP2 26.3.1"}, "notes": ["A carrier's mass is the harmonic mean over directions.", "The distance to the next band is the least at one k-point, among the states within 0.1 eV of the edge.", "A density-of-states mass gives the effective density of states at 300 K, and can lie under the conductivity mass where a band isn't parabolic.", "Values are capped at 50 mₑ. A heavier mass is only rough, and the interpolation's noise can make it far too light.", "Coordinates of k are in the reciprocal axes of the conventional cell.", "The remaining notes are on the crystal's structure and ground state.", "The gap in r²SCAN is typically 20 to 30% too narrow, by our tests.", "With spin–orbit coupling a gap in r²SCAN is usually too narrow, so it needn't be nearer the real one than the gap without."], "caution": "Some of these results are doubtful; see the notes after them.", "values": {"electron_mass_mₑ": "over 50", "electron_masses_by_direction_mₑ": {"at 9° from b": "over 50", "at 9° from the normal to the bc plane": "over 50", "at 4° from the normal to the ab plane": "over 50"}, "electron_density_of_states_mass_mₑ": 42, "effective_density_of_conduction_states_at_300_K_per_cm3": 6.9e+21, "conduction_bottom_at": "zone-boundary point k = (0.5, −0.5, 0.5)", "distance_to_the_next_conduction_band_eV": 0.03, "hole_mass_mₑ": 2.7, "hole_masses_by_direction_mₑ": {"at 4° from the normal to the ab plane": 1.4, "at 34° from b": 3.7, "at 35° from the normal to the bc plane": 11}, "hole_density_of_states_mass_mₑ": 3.6, "effective_density_of_valence_states_at_300_K_per_cm3": 1.7e+20, "valence_top_at": "Γ", "distance_to_the_next_valence_band_eV": 0.1}, "structure": {"cell": {"a": 5.154, "b": 5.175, "c": 5.311, "alpha": 91.42, "beta": 90.39, "gamma": 91.58}, "sites": [["Ce", "1a", 0, 0, 0], ["Hf", "1a", 0.0246, 0.5139, 0.4563], ["Hf", "1a", 0.4815, 0.5132, 0.9538], ["Hf", "1a", 0.4838, 0.0194, 0.513], ["O", "1a", 0.2192, 0.2694, 0.705], ["O", "1a", 0.244, 0.7559, 0.74], ["O", "1a", 0.2951, 0.7592, 0.2535], ["O", "1a", 0.2996, 0.2706, 0.2233], ["O", "1a", 0.6626, 0.1782, 0.8456], ["O", "1a", 0.7218, 0.6904, 0.6495], ["O", "1a", 0.8116, 0.6293, 0.1434], ["O", "1a", 0.8166, 0.1615, 0.365]], "relaxed_in": "r²SCAN", "starting_structure": "an ordered model of a disordered alloy, made by putting other elements into a structure from the Materials Project or the Crystallography Open Database and relaxing it with the learned potential PET-OMat"}, "ground_state": {"method": "r²SCAN", "program": "dft", "energy_above_hull_meV_per_atom": 56, "magnetic_order": "none"}, "notes_on_the_results": {"notes": ["Electrons, whose edge lies at the zone-boundary point k = (0.5, −0.5, 0.5): 87 mₑ at 9° from b, 91 at 9° from the normal to the bc plane and 490 at 4° from the normal to the ab plane, with a harmonic mean of 120. Their density-of-states mass, with all bands and valleys, is 42.4 mₑ. At the edge's own wavevector, the next band lies 0.08 eV higher. Among the states within 0.1 eV of the edge, that vertical distance falls to about 0.03 eV.", "The conduction band may be cerium's 4f, which r²SCAN misplaces."], "on_the_method": {"known_error": "We have no test on bands as narrow as its electrons', whose masses depend strongly on the functional, and whose real carriers often hop as small polarons."}}, "run_times": {"this_property": ["r²SCAN single point with band energies, 5 runs (12 atoms, 72 k-points): from 18 s (bands at 182 k-points) to 32 s (bands at 309 k-points) on 16 vCPUs (AMD EPYC), summing to 2.0 min.", "r²SCAN single point with band energies (12 atoms, 72 k-points, bands at 1 k-point): 18 s on 4 vCPUs (AMD EPYC).", "BoltzTraP2, band interpolation and Boltzmann transport (12 atoms, 11 bands, 720 irreducible k-points): 24 s on 4 vCPUs (AMD EPYC).", "Together these used 35 vCPU-minutes."]}}